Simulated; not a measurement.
{"formula": "EuAuIn", "space_group": "Pnma", "property": "pair of antisites", "of": {"defect": "Au and In on each other's sites", "charge": 0}, "method": {"name": "r²SCAN supercell, relaxed in a fixed cell", "program": "dft", "known_error": "It wasn't checked against measurement; in our tests larger cells changed it by up to 0.52 eV, and may change it by more where the two atoms aren't neighbours or leave their sites."}, "notes": ["Two nearby atoms of unlike elements, from among Au, Eu and In, were exchanged in an antiferromagnetic supercell of 48 atoms that repeats every 11.3 Å, and all atoms were relaxed in the fixed cell.", "The values leave out spin–orbit coupling.", "The remaining notes are on the crystal's structure and ground state.", "r²SCAN puts Eu's filled 4f levels too high, which narrows the gap of a compound of divalent Eu or closes it, and its volume can be 5% too small.", "r²SCAN can choose the wrong magnetic order in a metal."], "caution": "The crystal's structure or ground state is in some doubt; see the notes after the results.", "values": {"energy_to_exchange_two_nearby_atoms_eV": 0.56}, "structure": {"cell": {"a": 7.581, "b": 4.747, "c": 8.362}, "sites": [["Eu", "4c", 0.0221, 0.25, 0.1888], ["Au", "4c", 0.2796, 0.25, 0.8904], ["In", "4c", 0.1636, 0.25, 0.5693]], "relaxed_in": "r²SCAN", "starting_structure": "a measured one from the Crystallography Open Database"}, "ground_state": {"method": "r²SCAN", "program": "dft", "energy_above_hull_meV_per_atom": 0, "magnetic_order": "antiferromagnetic", "kind_of_order_is_decided_in_this_method": false}, "notes_on_the_results": {"notes": ["The cheapest pair that stays exchanged is Au–In (2.84 Å), whose exchange takes 0.56 eV.", "The mean distance to the atoms that were nearest to each site goes from 2.86 to 2.90 Å with In on Au's site (3 In and 1 Au, which end at 2.79 to 2.97 Å) and from 2.86 to 2.95 Å with Au on In's site (1 In and 3 Au, which end at 2.79 to 3.30 Å). Those atoms are each site's nearest before the swap, and needn't be so afterwards.", "It has a net moment of 0.09 μB.", "A learned potential (PET-OMat) gave DFT its first guesses, and found no other low minimum by pushing the atoms around this pair, leaving aside any in which it goes back. Also relaxed: Au–In (2.83 Å), 0.03 eV higher; Au–In (2.93 Å), 0.20 eV higher. Part of that comparison is only on the relaxation's coarser k-points. Au–Eu (3.27 Å), Au–Eu (3.29 Å) and Au–Eu (3.36 Å) don't count, since on relaxing one of the two atoms goes back to its own site. Further pairs were relaxed only with that potential, which puts Eu–In (3.47 Å), Eu–In (3.41 Å), Eu–In (3.43 Å) and 4 more higher, though it can misrank them.", "The remaining notes are on the crystal's structure and ground state.", "The magnetic order is undecided, since the lowest states are too close to rank with confidence.", "In its magnetic order, a distortion strains the crystal by up to 0.2%, which is averaged out in the structure that is given.", "Spin–orbit coupling takes the ground state's density of states at the Fermi level from 0.60 to 0.88 per eV per atom. So large a change may come from a sharp peak, and is then unreliable."]}, "run_times": {"this_property": ["The learned potential PET-OMat, relaxations of a supercell with an antisite pair (48 atoms, 13 defect positions): 57 s on 16 vCPUs (AMD EPYC).", "r²SCAN relaxation in a fixed cell, 8 runs (48 atoms, 16 k-points, spin-polarised): from 2.4 min (4 steps) to 11 min (18 steps) on 16 vCPUs (AMD EPYC), summing to 44 min.", "r²SCAN single point, 7 runs (spin-polarised): from 18 s (24 atoms, 32 k-points) to 13 min (48 atoms, 5×5×5 k-mesh) on 16 vCPUs (AMD EPYC), summing to 32 min.", "Together these used 20 vCPU-hours.", "Its runs, timed or not, include those on the perfect crystal."]}}